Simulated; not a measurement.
{"formula": "Ti2N", "space_group": "P4_2/mnm", "property": "Raman spectrum", "method": {"name": "harmonic modes at Γ, from force constants by perturbation theory in r²SCAN", "program": "The DFT code, with our own scripts for the modes and their symmetries", "known_error": "In our tests on 8 metals, half of 23 measured Raman lines were met within 2.1%, but three were 13 to 15% off."}, "notes": ["The lines' areas aren't calculated.", "The k-points can move a metal's low modes far: in our tests a denser mesh raised one by half in one metal, and made a large imaginary one real in another."], "caution": "Some of these results are doubtful; see the notes after them.", "structure": {"cell": {"a": 4.936, "c": 3.022}, "sites": [["Ti", "4f", 0.2968, 0.2968, 0], ["N", "2a", 0, 0, 0]], "relaxed_in": "r²SCAN", "starting_structure": "a measured one from the Crystallography Open Database"}, "values": {"lines_allowed_by_symmetry": 4, "strongest_line_cm-1": null, "strongest_line_percent_of_area": null, "strongest_line_efficiency_1e-9_per_cm_per_sr": null, "total_efficiency_1e-9_per_cm_per_sr": null, "lines": [{"frequency_cm-1": 81, "symmetry": "B1g", "kinetic_energy_and_motion": "Ti 100%"}, {"frequency_cm-1": 264, "symmetry": "Eg", "kinetic_energy_and_motion": "Ti 100%"}, {"frequency_cm-1": 303, "symmetry": "A1g", "kinetic_energy_and_motion": "Ti 100%"}, {"frequency_cm-1": 412, "symmetry": "B2g", "kinetic_energy_and_motion": "Ti 100%"}], "optical_modes_by_where_symmetry_allows_them": {"Raman": "A1g + B1g + B2g + Eg", "infrared": "A2u + 3Eu", "neither Raman nor infrared": "A2g + 2B1u"}}, "ground_state": {"method": "r²SCAN", "program": "dft", "energy_above_hull_meV_per_atom": 0, "magnetic_order": "none"}, "notes_on_the_results": {"notes": ["In r²SCAN the crystal has no gap, so any laser would be in resonance.", "A separate calculation of its harmonic spectrum, by frozen waves, found no imaginary mode at its own wavevectors."]}, "run_times": {"this_property": ["r²SCAN DFPT Γ-point phonons with their ground state (6 atoms, 1,100 k-points): 62 s on 16 vCPUs (AMD EPYC)."]}}